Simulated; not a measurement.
{"formula": "SnS2", "space_group": "P-3m1", "property": "point defect", "of": {"defect": "S on Sn's site"}, "method": {"name": "r²SCAN+rVV10 supercell at one k-point, searched from several starting structures in PBEsol, corrected for its size, and set against HSE06's band edges", "program": "VASP 6.6.1, with our DFT code for the band edges and the permittivity, and pydefect 0.10.1 for the correction", "known_error": "This sort of defect wasn't checked systematically, but donors' levels deeper than 0.1 eV were 0.4 eV from measured ones on average, and anion vacancies' 0.6 eV; formation energies were 0.5 eV off for Schottky and Frenkel pairs, nearly all in halides, and a like calculation of neutral oxygen vacancies was 0.8 eV off."}, "notes": ["Charges from +2 to 0 were calculated, in a supercell of 54 atoms whose images lie 11.0 Å apart. There, at one mean-value k-point, away from Γ, VASP relaxed seven defect structures with PBEsol, and then, with r²SCAN+rVV10, the best at each charge that the defect held. A relaxation stops, often at its first step in the second functional, once it is predicted to gain under 4 meV more in the first or 8 meV in the second, and that gain is counted. One that runs out of steps may have up to 50 meV left. The size correction (after Kumagai and Oba) uses a static permittivity of 5.6 to 17.0 by axis.", "The remaining notes are on the crystal's structure and ground state.", "The gap in r²SCAN+rVV10 is typically 20 to 30% too narrow, by our tests."], "caution": "Some of these results are doubtful; see the notes after them.", "structure": {"cell": {"a": 3.661, "c": 5.965}, "sites": [["Sn", "1a", 0, 0, 0], ["S", "2d", "1/3", "2/3", 0.2455]], "relaxed_in": "r²SCAN+rVV10", "starting_structure": "a measured one from the Crystallography Open Database"}, "values": {"host_band_gap_eV": 2.32, "stable_charges": [1, 0], "further_charges_may_be_stable": true, "transition_levels": [{"charges": "+1/0", "above_valence_band_eV": 0.3, "below_conduction_band_eV": 2.02}], "formation_energy_with_fermi_level_at_valence_band_top_eV": {"+2": 2.16, "+1": 1.47, "0": 1.77}, "formation_energy_with_fermi_level_in_mid_gap_eV": 1.77, "growth_for_these_energies": {"favours_the_defect": "most", "chemical_potentials_from_elements_at_0_K_eV": {"S": 0.0, "Sn": -1.56}, "in_equilibrium_with": ["elemental S"]}, "opposite_growth": {"chemical_potentials_from_elements_at_0_K_eV": {"S": -0.52, "Sn": -0.53}, "in_equilibrium_with": ["solid Sn₂S₃ from the Materials Project"], "adds_to_formation_energy_eV": 1.55}, "unpaired_electrons": {"+1": 1, "0": 0}, "capture_of_a_carrier": {"charge_before": 1, "captures": "electron", "zero_phonon_line_eV": 2.02, "relaxation_energy_eV": 0.27, "mean_phonon_energy_meV": 33, "huang_rhys_factor": 8.3, "classical_barrier_to_nonradiative_capture_eV": 2.82, "emission_peak_if_radiative_eV": 1.75, "emission_width_at_300_K_eV": 0.3}}, "ground_state": {"method": "r²SCAN+rVV10", "program": "our DFT code", "energy_above_hull_meV_per_atom": 0, "magnetic_order": "none"}, "notes_on_the_results": {"notes": ["Aligned by the mean electrostatic potential, HSE06's valence-band top lies 0.39 eV below r²SCAN+rVV10's, and its conduction-band bottom 0.19 eV above r²SCAN+rVV10's, whose gap is 1.74 eV with the supercell's settings. These values leave out spin–orbit coupling, which hardly changes the ground state's gap. Unless it is said below, a deep level stays put while those edges move, so its depth changes by that edge's shift.", "At a charge of +1, with one unpaired electron and 75% of the atoms' spin on seven S, it has 6 S at 2.40 to 2.43 Å, where Sn had 6 S at 2.57 Å. At a charge of 0, it has 6 S at 2.46 to 2.49 Å, where Sn had 6 S at 2.57 Å.", "At a charge of +1 the defect can capture an electron from the conduction-band bottom, which frees 2.02 eV. The atoms then move, by 1.2 amu^½ Å in mass-weighted distance, and give 0.27 eV to phonons, so the emission peaks at 1.75 eV. Of that relaxation, 0.13 eV is the correction for the cell's size, mostly for the ions' polarisation beyond it. The motion and its forces are only those within the cell. By the forces that set off that motion, the phonons' mean energy is 33 meV, and so the Huang–Rhys factor is 8.3. That makes the band 0.22 eV wide at half its height in the cold, and 0.30 eV at 300 K. The two states' parabolas cross 2.8 eV up, which is the classical barrier to capture without light. Any error in HSE06's gap passes into these energies. Stiff modes rule the phonons' mean energy, so the Huang–Rhys factor is a lower bound. In our tests in GaN, this method's emission peaks were 0.15 to 0.9 eV too low.", "No run was made at a negative charge, since the search stops where PBEsol shows no level of the defect's own for more electrons, so such a state isn't ruled out.", "At a charge of +2, where it isn't stable, the last carriers may be the band's own, which only so small a cell holds near the defect. The level (+1/0) lies inside r²SCAN's own valence band, and would leave the gap if it moved with that edge to HSE06's. Only the nearest neighbours are listed, so longer bonds may be left out."]}, "run_times": {"this_property": ["Our DFT code, r²SCAN single point, 2 runs (3 atoms): 3 s (196 k-points) and 4 s (700 k-points) on 4 vCPUs.", "Our DFT code, r²SCAN single point with band energies, 4 runs (3 atoms): from 3 s (196 k-points, bands at 32 k-points) to 7 s (288 k-points, bands at 4 k-points) on 4 vCPUs, summing to 18 s.", "Our DFT code, HSE06 single point with band energies (3 atoms, 196 k-points, bands at 3 k-points): 13 s on 16 vCPUs (AMD EPYC).", "Our DFT code, r²SCAN DFPT Γ-point phonons, permittivity and Born charges with their ground state (3 atoms, 243 k-points, further k-points of its own for the field's response): 20 s on 4 vCPUs (AMD EPYC).", "pydefect, finite-size charge corrections, 6 runs: 2 to 3 s each on 4 vCPUs (AMD EPYC), summing to 13 s.", "Its runs, timed or not, include those on the perfect crystal, and any on an element, but not those behind its hull of competing phases."]}}